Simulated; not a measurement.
{"formula": "In3GaO6", "space_group": "R-3", "property": "phonon spectrum", "method": {"name": "harmonic phonons by finite displacements in r²SCAN", "program": "The DFT code for the forces and phonopy 4.13 for the interpolation, with our own scripts for the force constants and sums", "known_error": "In our tests of r²SCAN on insulators without moments, the highest optical frequency at Γ, without any longitudinal shift, was typically 1.3% from the measured one (91 crystals) and the entropy at 298 K 1.2% (62), with nine in ten within about 6 and 4%, but one soft polar mode was 30% too low."}, "notes": ["The force constants are from frozen waves at 4 distinct wavevectors, on a superlattice that is at least 12 Å across.", "The LO–TO splitting is from Born charges and ε∞ found by perturbation theory with r²SCAN.", "The sums over the modes are given whether or not the crystal survives to each temperature, and leave out anharmonicity and thermal expansion.", "An instability between the calculated wavevectors could be missed, as could a weak one to a uniform strain.", "The Debye temperature is that of a Debye spectrum with the same mean frequency, and can lie far from the usual one, which rests on the sound waves.", "The dispersion's lines are in the reciprocal axes of the conventional cell, and run from Γ up to the wave that doubles the primitive cell. A point with * is interpolated, which is least sure for the lowest branches, and can make a real mode imaginary. At ζ = 0 the longitudinal modes have their shift for that direction.", "Wavevectors q are in the reciprocal axes of the conventional cell.", "The remaining notes are on the crystal's structure and ground state.", "The gap of an oxide of Zn, Cd, In or tetravalent Sn in r²SCAN is often half the real one."], "values": {"has_imaginary_modes": false, "highest_frequency_cm-1": 677, "optical_frequencies_at_gamma_cm-1": [104, 104, 112, 137, 141, 141, 148, 148, 151, 171, 180, 180, 198, 210, 238, 238, 241, 241, 247, 247, 271, 271, 279, 316, 316, 317, 338, 339, 339, 348, 348, 353, 375, 395, 395, 402, 402, 403, 438, 442, 451, 451, 462, 486, 486, 503, 539, 539, 544, 544, 591, 591, 603, 603, 620, 648, 674], "frequencies_at_zone_boundary_cm-1": {"q = (1/2, 0, 1/2)": [75, 80, 82, 90, 124, 124, 129, 134, 144, 147, 150, 152, 153, 158, 176, 176, 199, 212, 237, 239, 250, 258, 264, 273, 276, 286, 301, 304, 317, 319, 340, 347, 356, 358, 364, 373, 379, 395, 409, 410, 424, 437, 443, 457, 472, 483, 498, 503, 521, 530, 555, 565, 578, 588, 591, 600, 612, 632, 653, 674], "q = (0, 1/2, 1)": [89, 102, 104, 106, 107, 113, 116, 123, 132, 138, 151, 157, 171, 173, 178, 190, 198, 215, 220, 221, 236, 252, 271, 273, 275, 289, 297, 320, 320, 327, 330, 334, 349, 352, 366, 367, 377, 395, 405, 406, 415, 437, 441, 456, 468, 490, 492, 509, 534, 539, 545, 571, 573, 582, 588, 598, 609, 645, 655, 675], "q = (0, 0, 3/2)": [95, 95, 100, 100, 111, 122, 122, 127, 141, 142, 153, 153, 159, 159, 183, 183, 189, 221, 242, 243, 243, 252, 255, 255, 290, 296, 296, 310, 310, 312, 332, 332, 345, 345, 354, 395, 395, 397, 397, 397, 426, 431, 456, 456, 456, 456, 463, 511, 546, 546, 550, 558, 558, 600, 600, 612, 612, 623, 664, 677]}, "dispersion_cm-1": {"(ζ, 0, 0)": {"ζ = 0": [0, 0, 0, 104, 104, 112, 137, 141, 141, 148, 148, 151, 171, 180, 180, 198, 210, 238, 238, 241, 242, 247, 251, 271, 271, 279, 316, 316, 317, 338, 339, 342, 348, 353, 375, 394, 395, 402, 402, 403, 423, 438, 442, 451, 462, 486, 486, 503, 534, 539, 544, 544, 579, 591, 591, 603, 620, 630, 648, 674], "ζ = 3/4*": [87, 89, 92, 106, 114, 120, 127, 130, 137, 142, 148, 155, 165, 170, 174, 184, 196, 203, 225, 237, 248, 257, 263, 269, 280, 295, 296, 310, 314, 321, 335, 339, 351, 357, 368, 372, 390, 394, 396, 406, 414, 434, 452, 456, 466, 478, 489, 498, 530, 538, 560, 567, 569, 582, 592, 604, 614, 630, 660, 676], "ζ = 3/2": [89, 102, 104, 106, 107, 113, 116, 123, 132, 138, 151, 157, 171, 173, 178, 190, 198, 215, 220, 221, 236, 252, 271, 273, 275, 289, 297, 320, 320, 327, 330, 334, 349, 352, 366, 367, 377, 395, 405, 406, 415, 437, 441, 456, 468, 490, 492, 509, 534, 539, 545, 571, 573, 582, 588, 598, 609, 645, 655, 675]}, "(ζ, ζ, 0)": {"ζ = 0": [0, 0, 0, 104, 104, 112, 137, 141, 141, 148, 148, 151, 171, 180, 180, 198, 210, 238, 238, 241, 242, 247, 251, 271, 271, 279, 316, 316, 317, 338, 339, 342, 348, 353, 375, 394, 395, 402, 402, 403, 423, 438, 442, 451, 462, 486, 486, 503, 534, 539, 544, 544, 579, 591, 591, 603, 620, 630, 648, 674], "ζ = 1/3*": [72, 82, 102, 107, 113, 115, 121, 130, 138, 146, 148, 150, 158, 172, 174, 193, 203, 209, 224, 238, 242, 253, 268, 272, 281, 287, 297, 312, 316, 325, 329, 341, 349, 361, 364, 369, 381, 394, 404, 409, 419, 430, 446, 461, 463, 491, 494, 509, 529, 542, 545, 565, 573, 581, 591, 600, 612, 639, 654, 675], "ζ = 1/2": [89, 102, 104, 106, 107, 113, 116, 123, 132, 138, 151, 157, 171, 173, 178, 190, 198, 215, 220, 221, 236, 252, 271, 273, 275, 289, 297, 320, 320, 327, 330, 334, 349, 352, 366, 367, 377, 395, 405, 406, 415, 437, 441, 456, 468, 490, 492, 509, 534, 539, 545, 571, 573, 582, 588, 598, 609, 645, 655, 675]}, "(0, 0, ζ)": {"ζ = 0": [0, 0, 0, 104, 104, 112, 137, 141, 141, 148, 148, 151, 171, 180, 180, 198, 210, 238, 238, 241, 241, 247, 247, 271, 271, 283, 316, 316, 317, 339, 339, 345, 348, 348, 375, 378, 395, 395, 402, 402, 420, 442, 451, 451, 462, 486, 486, 487, 539, 539, 544, 544, 588, 591, 591, 603, 603, 645, 648, 674], "ζ = 3/4*": [67, 67, 111, 115, 115, 124, 128, 128, 139, 145, 147, 147, 161, 162, 162, 197, 207, 207, 229, 235, 235, 260, 260, 273, 292, 292, 294, 314, 314, 330, 338, 338, 350, 350, 373, 373, 384, 395, 408, 408, 416, 438, 454, 454, 461, 485, 485, 492, 528, 528, 566, 566, 573, 586, 586, 610, 610, 625, 662, 676], "ζ = 3/2": [95, 95, 100, 100, 111, 122, 122, 127, 141, 142, 153, 153, 159, 159, 183, 183, 189, 221, 242, 243, 243, 252, 255, 255, 290, 296, 296, 310, 310, 312, 332, 332, 345, 345, 354, 395, 395, 397, 397, 397, 426, 431, 456, 456, 456, 456, 463, 511, 546, 546, 550, 558, 558, 600, 600, 612, 612, 623, 664, 677]}}, "density_of_states": {"bin_width_cm-1": 40, "percent_of_modes": [0, 2, 8, 11, 7, 5, 8, 7, 8, 7, 6, 6, 5, 5, 7, 4, 4]}, "mean_frequency_cm-1": 339, "mean_frequency_by_element_cm-1": {"In": 176, "Ga": 232, "O": 439}, "debye_temperature_of_the_mean_frequency_K": 651, "widest_gap_cm-1": 10, "branch_groups": [{"branches": 59, "range_cm-1": [0, 664], "kinetic_energy_percent": {"O": 59, "In": 30, "Ga": 10}}, {"branches": 1, "range_cm-1": [674, 677], "kinetic_energy_percent": {"O": 98}}], "zero_point_energy_meV_per_atom": 63.1, "vibrational_free_energy_meV_per_atom": {"50 K": 63, "100 K": 62, "200 K": 53, "298 K": 36, "600 K": -51, "1000 K": -222}, "vibrational_entropy_J_per_K_mol_atoms": {"50 K": 1.1, "100 K": 4.5, "200 K": 12.5, "298 K": 19.6, "600 K": 34.8, "1000 K": 47.0}, "isochoric_heat_capacity_J_per_K_mol_atoms": {"50 K": 2.6, "100 K": 7.8, "200 K": 15.6, "298 K": 19.6, "600 K": 23.3, "1000 K": 24.3}, "isochoric_specific_heat_at_298_K_J_per_g_K": 0.383, "mean_on_site_force_constant_N_per_m": {"In": 265, "Ga": 261, "O": 198}, "rms_displacement_along_one_axis_at_298_K_Å": {"In": 0.063, "Ga": 0.063, "O": 0.073}, "rms_displacement_along_one_axis_at_0_K_Å": {"In": 0.032, "Ga": 0.036, "O": 0.053}, "rms_displacement_by_axis_at_298_K_Å": {"In": {"c": 0.065, "perpendicular to c": 0.062}, "Ga": {"c": 0.065, "perpendicular to c": 0.062}, "O": {"c": 0.075, "perpendicular to c": 0.072}}}, "structure": {"cell": {"a": 8.94, "c": 10.578}, "sites": [["In", "18f", 0.0426, 0.2667, 0.2067], ["Ga", "3a", 0, 0, 0], ["Ga", "3b", 0, 0, 0.5], ["O", "18f", 0.0241, 0.2036, 0.4026], ["O", "18f", 0.0268, 0.185, 0.883]], "relaxed_in": "r²SCAN", "starting_structure": "a calculated one from the Alexandria database"}, "ground_state": {"method": "r²SCAN", "program": "dft", "energy_above_hull_meV_per_atom": 20, "magnetic_order": "none"}, "notes_on_the_results": {"notes": ["The optical frequencies at Γ are without the shift of the longitudinal modes, which takes none above the highest.", "The zone's boundary is listed only where a wave doubles the cell. The softest mode there has 74% of its kinetic energy on In, 13% on O and 12% on Ga."]}, "run_times": {"this_property": ["r²SCAN single point (20 atoms, 128 k-points): 15 s on 4 vCPUs (AMD EPYC).", "r²SCAN single point, 95 runs: from 11 s (20 atoms, 128 k-points) to 2.9 min (40 atoms, 64 k-points) on 16 vCPUs, summing to 50 min.", "r²SCAN DFPT permittivity and Born charges with their ground state (20 atoms, 54 k-points, further k-points of its own for the field's response): 44 s on 16 vCPUs (AMD EPYC).", "phonopy, phonon spectrum and thermal properties from given force constants (20 atoms): 5 s on 4 vCPUs (AMD EPYC).", "phonopy, phonon density of states from given force constants (20 atoms): 4 s on 4 vCPUs (Intel Xeon).", "phonopy, phonon dispersion from given force constants (20 atoms): 1 s on 4 vCPUs (Intel Xeon).", "Together these used 14 vCPU-hours."]}}